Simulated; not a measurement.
{"formula": "Ba3P6O6N8", "space_group": "P-3", "property": "Seebeck coefficient against doping and temperature", "of": {"carriers": "holes"}, "method": {"name": "Boltzmann equation at a constant relaxation time, on HSE06's bands with spin–orbit coupling, as our own script fitted them to its levels and r²SCAN's", "program": "The DFT code and BoltzTraP2 26.3.1"}, "notes": ["BoltzTraP2 interpolated the bands from 141 k-points that symmetry leaves distinct, and misses further points near the edges by about 2 meV.", "Each mass is that of one parabolic band with as many holes and the same conductivity or Seebeck coefficient.", "While one sign of carrier conducts, the coefficient depends on how the relaxation time changes with energy, and not on its length. The second set of values has scattering in proportion to the density of states, which in doped crystals missed measurements by more, nearly always falling short, and sometimes had the wrong sign.", "The highest power factor is sought among the dopings of 10¹⁷ to 10²¹ per cm³ that give the coefficient the carriers' own sign, and leave the Fermi level within 0.5 eV of the gap.", "Doping only moves the Fermi level in the static crystal's bands, which is crude at 10²¹ per cm³. Phonon drag and polarons are left out, and whether the crystal can be so doped or so heated isn't calculated.", "The remaining notes are on the crystal's structure and ground state.", "The gap in r²SCAN is typically 20 to 30% too narrow, by our tests."], "caution": "Some of these results are doubtful; see the notes after them.", "values": {"net_doping_per_cm3": [1e+18, 1e+19, 1e+20, 1e+21], "seebeck_coefficient_microvolt_per_K": {"300 K": [599, 401, 203, 40], "600 K": [658, 460, 262, 76], "900 K": [692, 493, 295, 101]}, "seebeck_coefficient_with_scattering_by_density_of_states_microvolt_per_K": {"300 K": [591, 393, 196, 31], "600 K": [648, 450, 251, 60], "900 K": [678, 479, 280, 82]}, "seebeck_coefficient_by_axis_microvolt_per_K": {"a": {"300 K": [599, 401, 203, 40], "600 K": [658, 460, 262, 76], "900 K": [692, 493, 295, 101]}, "c": {"300 K": [509, 310, 113, 93], "600 K": [613, 416, 231, 200], "900 K": [782, 592, 412, 310]}}, "conductivity_over_relaxation_time_1e18_per_ohm_m_s": {"300 K": [0.021, 0.21, 2.1, 18], "600 K": [0.02, 0.2, 2.0, 18], "900 K": [0.019, 0.19, 1.9, 16]}, "conductivity_over_relaxation_time_by_axis_1e18_per_ohm_m_s": {"a": {"300 K": [0.032, 0.32, 3.2, 28], "600 K": [0.03, 0.3, 3.0, 26], "900 K": [0.028, 0.28, 2.8, 25]}, "c": {"300 K": [6.9e-06, 6.7e-05, 0.00048, 0.0016], "600 K": [3.5e-06, 3.4e-05, 0.0003, 0.0026], "900 K": [3.5e-06, 3.5e-05, 0.00034, 0.0047]}}, "fermi_level_below_the_valence_band_top_eV": {"300 K": [-0.13, -0.07, 0.0, 0.17], "600 K": [-0.29, -0.17, -0.05, 0.16], "900 K": [-0.48, -0.3, -0.11, 0.15]}, "conductivity_mass_in_electron_masses": {"300 K": [1.3, 1.3, 1.3, 1.5], "600 K": [1.4, 1.4, 1.4, 1.6], "900 K": [1.5, 1.5, 1.5, 1.7]}, "seebeck_mass_in_electron_masses": {"300 K": [2.3, 2.3, 2.1, 1.3], "600 K": [1.8, 1.8, 1.7, 1.3], "900 K": [1.5, 1.5, 1.5, 1.2]}, "highest_power_factor_over_relaxation_time_1e10_W_per_m_K2_s": {"300 K": 9.0, "600 K": 17, "900 K": 22}, "doping_at_that_power_factor_per_cm3": {"300 K": 1e+20, "600 K": 3e+20, "900 K": 4e+20}, "seebeck_coefficient_at_that_power_factor_microvolt_per_K": {"300 K": 171, "600 K": 174, "900 K": 180}, "gap_of_these_bands_eV": 6.03}, "structure": {"cell": {"a": 7.419, "c": 6.333}, "sites": [["Ba", "1a", 0, 0, 0], ["Ba", "2d", "1/3", "2/3", 0.1146], ["P", "6g", 0.1763, 0.4002, 0.6027], ["O", "6g", 0.0772, 0.3679, 0.8211], ["N", "2d", "1/3", "2/3", 0.5724], ["N", "6g", 0.0229, 0.3283, 0.4019]], "relaxed_in": "r²SCAN", "starting_structure": "a measured one from the Crystallography Open Database"}, "ground_state": {"method": "r²SCAN", "program": "dft", "energy_above_hull_meV_per_atom": 0, "magnetic_order": "none"}, "notes_on_the_results": {"notes": ["The bands are r²SCAN's, corrected by a fit to HSE06's own levels at 34 k-points. Near the edges the fit misses a point that is left out of it by about 1 meV, on average.", "The bands have a gap of 6.03 eV, against a gap of 5.14 eV in r²SCAN with spin–orbit coupling.", "Within 0.3 eV of their top, the valence bands have maxima at Γ (one valley).", "The values without an axis are for grains of all orientations side by side. It can conduct under 5% as well along c as it does at best, so the coefficient there is of little use."], "on_the_method": {"known_error": "In our only tests with gaps over 1 eV in r²SCAN, on three oxides and TiCoSb, whose gaps reach 2.2 eV, it fell short of all 14 measured coefficients, typically by a third."}}, "run_times": {"this_property": ["r²SCAN+SOC single point with band energies, 5 runs (23 atoms, 36 k-points): from 13 s (bands at 4 k-points) to 50 s (bands at 72 k-points) on 16 vCPUs (AMD EPYC), summing to 2.6 min.", "Gaussian-process model of a hybrid's correction to the bands, 3 runs: 1 to 2 s each on 4 vCPUs (AMD EPYC), summing to 5 s.", "HSE06+SOC single point with band energies, 2 runs (23 atoms, 12 k-points, light settings): 2.8 min (bands at 12 k-points) and 4.1 min (bands at 18 k-points) on 16 vCPUs (AMD EPYC).", "BoltzTraP2, band interpolation and Boltzmann transport (23 atoms, 14 bands, 141 irreducible k-points): 5 s on 4 vCPUs (AMD EPYC).", "BoltzTraP2, band interpolation and search for valleys (23 atoms, 14 bands, 141 irreducible k-points): 3 s on 4 vCPUs (AMD EPYC).", "Together these used 2.5 vCPU-hours."]}}